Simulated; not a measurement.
{"formula": "MnNi2Rh3", "space_group": "Cmmm", "property": "magnetocrystalline anisotropy and orbital moments", "method": {"name": "r²SCAN with spin–orbit coupling, in the projected form, by second variation, summed by tetrahedra", "program": "dft", "known_error": "On 20 ferromagnetic metals in our tests, given their measured structures and orders, it had the measured easy direction for 16 and the anisotropy constant within a factor of two for 10, but another order can reverse its sign. r²SCAN has no unique form for spins that can tilt. On 60 random magnets with small cells, in the DFT code but with smearing, older PAW data and coarser k-meshes, the spin–orbit part in its multicollinear form, which we trust less, differed from the projected form's by a median of 21%, and had the other sign for 6. In the projected form, second variation came within 10% of self-consistent runs for 56 of the 58 of those that had both."}, "notes": ["In the calculated order, spins are opposed in all of the Ni–Ni pairs at 2.64 Å and in none of the Mn–Ni pairs at 2.68 Å. The real crystal's pattern can be another.", "The anisotropy is for 0 K, and includes the dipolar energy. We haven't tested the orbital moments against measurements.", "An element's sites are numbered as they come in the structure.", "The remaining notes are on the crystal's structure and ground state.", "r²SCAN can give a metal moments that are too large, or that the real one lacks, and can choose the wrong order."], "structure": {"cell": {"a": 3.758, "b": 11.368, "c": 3.563}, "sites": [["Mn", "2a", 0, 0, 0], ["Ni", "4i", 0, 0.3313, 0], ["Rh", "2c", 0.5, 0, 0.5], ["Rh", "4j", 0, 0.1696, 0.5]], "relaxed_in": "r²SCAN", "starting_structure": "a calculated one from the Alexandria database"}, "values": {"anisotropy_constant_MJ_per_m3": 0.33, "anisotropy_energy_meV_per_magnetic_atom": 0.052, "easy_axis": "b", "hard_axis": "c", "direction_is_clear_of_the_k_point_error": true, "orbital_moments_μB": {"spins along b": {"Mn": 0.027, "Ni": 0.034, "Rh1": -0.012, "Rh2": -0.007}, "spins along a": {"Mn": 0.03, "Ni": 0.037, "Rh1": -0.008, "Rh2": -0.001}}}, "ground_state": {"method": "r²SCAN", "program": "dft", "energy_above_hull_meV_per_atom": 44, "magnetic_order": "antiferromagnetic"}, "notes_on_the_results": {"notes": ["Spin–orbit coupling is added to the collinear state by second variation. In r²SCAN the spin moments within atomic spheres are Mn ±3.56, Ni ±0.68, Rh1 ±0.25, Rh2 ±0.10 μB. The magnetic atoms are taken to be those of Mn and Ni.", "The easiest direction is b. Spins along a cost 0.052 meV per magnetic atom more, and along c, the hardest, 0.240. The barrier between the first two is K = 0.329 MJ/m³, to within about 0.108 from the k-points and how they are summed.", "In meV per magnetic atom, the energy along a less that along b is made of +0.069 from spin–orbit coupling in second variation with smearing, +0.034 from removing the smearing and −0.051 from the dipolar fields between the atoms (without a sample's shape). Half the change in each element's spin–orbit energy is Mn −0.015, Ni +0.038, Rh +0.034. That splits what two elements cause together equally between them, and would add up to the first part if second order were exact.", "Orbital moments are means over a site's atoms, projected on orthogonalised (Löwdin) atomic orbitals, in second variation, and positive where parallel to the atom's spin.", "The dipolar part is summed over the spin density of the run without spin–orbit coupling. It leaves out each atom's field on itself, taking an atom to be all the points that lie nearest to it.", "In its projected form, r²SCAN sees the spin density only along the direction that is being tested, so a tilt of the spins away from that direction has no exchange field.", "The finest k-mesh has 8,748 points. The directions' energies are summed on it by tetrahedra, which have no smearing but converge more slowly with the k-mesh. The density, the spin and orbital moments and the elements' shares have a Gaussian smearing of 0.1 eV. The PAW data and the cutoff, of 528 eV, are the defaults of the DFT code."]}, "run_times": {"this_property": ["r²SCAN single point (12 atoms, 324 k-points, spin-polarised): 30 s on 8 vCPUs (Intel Xeon).", "NumPy and SciPy, dipolar sum over the spin density: 5 s on 8 vCPUs (Intel Xeon).", "r²SCAN single point with force-theorem magnetic anisotropy, continued from the converged state, 2 runs (12 atoms, 324 k-points, spin-polarised): 8.0 min (2,592-point k-mesh for the non-self-consistent bands) and 17 min (8,748-point k-mesh for the non-self-consistent bands) on 8 vCPUs (Intel Xeon).", "Together these used 3.5 vCPU-hours."]}}